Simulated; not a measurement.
{"formula": "Rb2CdCrCl6", "space_group": "I4/mmm", "property": "refractive index and optical absorption", "method": {"name": "r²SCAN+U+rVV10 by independent particles, moved to HSE06's gap, without excitons, local fields, phonons or spin–orbit coupling", "program": "dft", "known_error": "We have no test on magnets, and in our tests on 54 other crystals with direct gaps over 1.2 eV, it missed the refractive index measured below the gap by 3% on average."}, "notes": ["HSE06 can hold up moments and open a false gap in a compound that is really a metal, as many with one d electron or a mixed valence are.", "The onsets share the error of HSE06's gap. In our tests on 44 magnetic insulators of 3d metals, HSE06 missed the measured gap, mostly an edge of absorption, by 0.7 eV on average, and was usually too wide.", "Coordinates of k are in the reciprocal axes of the conventional cell.", "The remaining notes are on the crystal's structure and ground state.", "In our tests on five chlorides and bromides, the gap in r²SCAN with a U was up to 1.5 eV too narrow.", "r²SCAN+U+rVV10 can choose the wrong magnetic order, or give one to a crystal that really has none.", "With a U, an order of the d orbitals can distort a crystal far more than it really does."], "caution": "Some of these results are doubtful; see the notes after them.", "structure": {"cell": {"a": 7.13, "c": 10.392}, "sites": [["Rb", "4d", 0, 0.5, 0.25], ["Cd", "2a", 0, 0, 0], ["Cr", "2b", 0, 0, 0.5], ["Cl", "4e", 0, 0, 0.2418], ["Cl", "8h", 0.2622, 0.2622, 0]], "relaxed_in": "r²SCAN+U+rVV10 (U = 1 eV on Cr)", "starting_structure": "a calculated one from the Alexandria database"}, "values": {"refractive_index_at_long_wavelengths": 1.82, "electronic_permittivity": 3.3, "refractive_index_at_589_nm": 1.96, "refractive_index_at_589_nm_by_polarisation": {"across c": 1.85, "along c": 2.16}, "birefringence_at_long_wavelengths": 0.11, "birefringence_at_589_nm": 0.309, "abbe_number": null, "onset_of_direct_absorption_at_1_per_μm_eV": 2.35, "onset_above_band_gap_eV": 0.4, "onset_of_direct_absorption_at_10_per_μm_eV": 2.68, "direct_absorption_at_589_nm_per_μm": 0, "efficiency_of_an_ideal_solar_cell_0.5_μm_thick_by_direct_absorption_percent": 12.0}, "ground_state": {"method": "r²SCAN+U+rVV10", "program": "dft", "energy_above_hull_meV_per_atom": 18, "magnetic_order": "ferromagnetic"}, "notes_on_the_results": {"notes": ["Every transition is moved up by 1.45 eV, which makes the least direct gap 2.35 eV, as in HSE06. The band gap in HSE06 is 1.95 eV, and without phonons nothing is absorbed between the two.", "The transition across r²SCAN+U+rVV10's least direct gap, at the zone-boundary point k = (0.5, 0.5, 0.5), is weak: its Kane energy 2|p|²/m is 0.93 eV, as a mean over polarisations (0.00 across c and 2.8 along c). No transition at that point up to 3.0 eV higher has a mean Kane energy of 1 eV.", "Some polarisation reaches 1 per μm at 2.35 eV, and at 2.62 eV all of them do, a spread of 0.27 eV. By axis, it is first reached at 2.62 eV across c and 2.35 eV along c.", "Up to 9 eV, the mean ε₂, smoothed by 0.1 eV, has peaks of 2.0 at 2.9 eV, 1.1 at 5.5 eV, 1.9 at 6.7 eV and 2.0 at 7.9 eV.", "The mean index rises by 0.1480 from 656 to 486 nm, for an Abbe number of 6.5, which doesn't count, since the crystal absorbs at or near those wavelengths.", "Sunlight (AM1.5G) offers 15.7 mA/cm² above the band gap of 1.95 eV, of which a film 500 nm thick on a mirror, with no reflection at its front, absorbs 8.0 by direct transitions. With only the radiative loss of a perfect absorber with that gap, a film's efficiency would be 12.0%. With so indirect a gap a real film also absorbs with a phonon's help, as silicon does, and could be far more efficient. That is as uncertain as the absorption near the edge.", "The shift exceeds the gap that it corrects, so the strength of the absorption near the edge is uncertain. Where that absorption is strong, the index is uncertain too, even at long wavelengths. In a magnet one shift for all transitions is crude, and those within an ion's own shell, which colour many such crystals, are missing.", "The remaining notes are on the crystal's structure and ground state.", "The crystal's relaxation began in space group Fm-3m with 10 atoms in the primitive cell, and didn't keep that symmetry.", "The gap depends on the magnetic order: on the k-points of the final runs in r²SCAN+U+rVV10, an order with opposed spins at +7.7 meV per Cr has a gap about 0.4 eV wider than the given order's."]}, "run_times": {"this_property": ["HSE06 single point with band energies (10 atoms, 3×3×3 k-mesh, bands at 4 k-points, spin-polarised): 31 s on 16 vCPUs (Intel Xeon).", "r²SCAN+U+rVV10 single point with independent-particle optics (10 atoms, 256 k-points, 102 bands, k·p interpolation between the k-points, spin-polarised): 41 s on 16 vCPUs (Intel Xeon).", "r²SCAN+U+rVV10 single point with independent-particle optics (10 atoms, 256 k-points, 1 k-point for the optics, 21 empty bands, spin-polarised): 27 s on 16 vCPUs (Intel Xeon).", "Together these used 26 vCPU-minutes."]}}